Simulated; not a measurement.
{"property": "migration barrier of a dopant or an impurity", "host": "ZnS", "host_structure": "zinc-blende", "guest": "Co", "defect": "interstitial Co", "charge": 2, "unpaired_electrons": 3, "choice_of_charge": "A rough first look in r²SCAN tried the charges +3, +2, +1 and 0, and set aside +3, for which it had no lowest form that held its carriers. This one was taken as the lowest of the rest over part of the gap. It needn't be the stable one at a given Fermi level.", "definition": "The highest point of the lowest path that was found on which the guest can travel without end in at least one direction, counted from the defect's lowest form (a form is a relaxed local minimum), at a fixed charge and spin. As for diffusion in equilibrium, the path needn't pass through that form, though a guest that starts there has to get out of it first. The guest may take a host atom's site while that atom stays beside it (within 3.3 Å for the lowest form, unless the path has a lower one, and about 4.7 Å on the way, or 0.3 Å more in the larger cell). It leaves out the energy to form the defect, and any trapping at others.", "method": "Plane-wave PAW DFT in our DFT code, on the host's r²SCAN lattice, with the supercell fixed and all atoms free. Forms were relaxed from many starts and joined by climbing-image elastic bands, in r²SCAN at 420 eV, in 64 sites with 2×2×2 k-points. The search then went on from its low forms and hops in 216 sites with one mean-value k-point. In all it took 127 relaxations and 69 bands in r²SCAN. r²SCAN's barrier is from single points on the deciding structures, at 520 eV with 2×2×2 k-points. HSE06's adds to each of those the change from r²SCAN to HSE06 in the 64-site cell, where both relaxed the forms and the bands. HSE06 had no search of its own. The number of unpaired electrons was held, and a path on which it changes could be lower. A charged cell has a uniform background, and no correction, which would nearly cancel in a barrier. There is no zero-point, thermal, spin–orbit or added dispersion term.", "known_errors": "Against measured barriers of interstitials, r²SCAN missed 13 in covalent semiconductors, mostly silicon, by 0.11 eV on average (at worst 0.75 too low); 5 of H, Li and He in TiO₂, SnO₂ and In₂O₃ by 0.42 eV on average (at worst 1.15 too low); and 10 loosely measured ones, most in nitrides, by 0.43 eV on average (at worst 1.15 too low). HSE06 did about as well. None was of a halogen or in HfO₂, ZrO₂ or Al₂O₃, and a measured barrier can include trapping or be along a harder direction. The search can miss a lower form or path. A second one, with other random starts and twice the effort, moved 3 of 97 barriers by over 0.1 eV. VASP, on the same structures, came within 0.02 eV of 18 r²SCAN barriers of closed-shell defects in hosts with a gap, on average, and 0.11 at worst.", "migration_barrier_eV": {"r2SCAN": 0.67, "HSE06": 0.73}, "r2SCAN_barrier_is_for_travel": "in all three dimensions", "directions": {"about": "These are r²SCAN's as relaxed, and those by extent count from form A. Directions and planes are in the conventional cell, and stand for their equivalents, which together may span more dimensions than one path does. All but the lowest had a lighter search, and so are upper bounds.", "r2SCAN_barriers_by_extent_of_travel_eV": {"in all three dimensions": 0.67}}, "path": {"about": "Structures and energies here are r²SCAN's as relaxed, before the final single points, and energies count from form A. A letter stands for all of a form's copies by symmetry, and a hop may be taken either way. Up to five of the lowest forms are listed, with those on the path. Other atoms than those named may lie well off their sites.", "forms": {"A": {"r2SCAN_energy_eV": 0.0, "is": "Co between the sites. Nearest to the guest are 4 S at 2.30 to 2.31 Å and 6 Zn at 2.87 Å."}, "B": {"r2SCAN_energy_eV": 0.17, "is": "Co on a site of Zn, with a displaced Zn atom 2.8 Å from it. Nearest to the guest are 4 S at 2.26 to 2.37 Å and 1 Zn at 2.78 Å."}, "C": {"r2SCAN_energy_eV": 0.53, "is": "Co between the sites. Nearest to the guest are 4 Zn at 2.57 to 2.60 Å and 6 S at 2.58 to 2.65 Å."}, "D": {"r2SCAN_energy_eV": 0.79, "is": "Co on a site of Zn, with a displaced Zn atom 2.6 Å from it. Nearest to the guest are 4 S at 2.23 to 2.33 Å and 1 Zn at 2.57 Å."}}, "hops": [{"hop": 1, "between": ["A", "C"], "largest_moves": "Co by 2.3 Å", "r2SCAN_energies_along_it_eV": [0.0, 0.27, 0.55, 0.67, 0.59, 0.54], "is_the_highest": true}], "a_sequence_of_hops_that_repeats": [1, 1], "at_the_highest_saddle": "Nearest to the guest are 3 S at 2.29 Å and 3 Zn at 2.54 Å."}, "other_spins_with_energies_over_this_lowest_form": [{"unpaired_electrons": 1, "lowest_form_eV": {"r2SCAN_in_the_smaller_cell": 0.71}, "top_of_its_path_eV": {"r2SCAN_in_the_smaller_cell": 1.25}}], "r2SCAN_as_relaxed_by_sites_in_the_supercell_eV": {"64": 0.65, "216": 0.67, "64, for the larger cell's form and saddle": 0.65}, "structures": {"about": "The cells are the host's r²SCAN ones. The atoms are those within 4.5 Å of the guest, in Å from it, as r²SCAN relaxed them. The saddle needn't lie beside the lowest form.", "space_group": "F-43m (216)", "conventional_cell_ang": [[5.389, 0.0, 0.0], [0.0, 5.389, 0.0], [0.0, 0.0, 5.389]], "supercell_ang": [[0.0, -16.167, 0.0], [-16.167, 0.0, 0.0], [0.0, 0.0, -16.167]], "lowest_form": ["Co 0.00 0.00 0.00", "S -1.33 1.33 1.33", "S -1.33 -1.33 -1.33", "S 1.33 1.33 -1.33", "S 1.33 -1.33 1.33", "Zn 0.00 2.87 0.00", "Zn 0.00 0.00 -2.87", "Zn -2.87 0.00 0.00", "Zn 0.00 0.00 2.87", "Zn 0.00 -2.87 0.00", "Zn 2.87 0.00 0.00"], "highest_saddle": ["Co 0.00 0.00 0.00", "S -0.44 -0.45 -2.20", "S -0.44 2.20 0.45", "S 2.20 -0.44 0.44", "Zn 1.00 -2.11 -1.00", "Zn -2.11 1.00 -1.00", "Zn 1.00 1.00 2.11", "Zn -1.82 -1.82 1.82", "S -3.15 -0.45 0.45", "S -0.45 -3.15 0.45", "S -0.45 -0.45 3.15", "Zn 0.93 0.93 -3.62", "Zn 0.93 3.62 -0.93", "Zn 3.62 0.93 -0.93", "S 2.25 2.25 -2.25", "Zn -1.87 -1.87 -3.62", "Zn -1.87 3.62 1.87", "Zn 3.62 -1.87 1.87"]}, "warnings_in_any_run_including_those_set_aside": {"cutoff_below_recommended": "The cutoff of 420 eV is below the recommended 500 eV.", "changed_orbitals": "An atom's p, d or f electrons moved to other orbitals or atoms between two SCF runs.", "neb_electronic_states": "The barrier may be based on energies from two different electronic states.", "neb_end_point": "The last end point has a residual force of 0.0925 eV/Å, so the barrier from this end point is underestimated."}, "run_times": ["a first look at one charge, with several r²SCAN relaxations side by side, in our DFT code (65 atoms): 1,441 s on 16 vCPUs (AMD EPYC).", "a stretch of the search, which is many r²SCAN relaxations and elastic bands, in our DFT code, 11 runs (65 atoms): 5,794 to 8,058 s each on 16 vCPUs (AMD EPYC, Intel Xeon).", "r²SCAN single point, in our DFT code, 6 runs (65 atoms): 41 to 102 s each on 16 vCPUs (AMD EPYC, Intel Xeon).", "a stretch of the search, which is many r²SCAN relaxations and elastic bands, in our DFT code (217 atoms): 3,309 s on 32 vCPUs (AMD EPYC).", "r²SCAN single point, at the higher cutoff and on the finer mesh, in our DFT code, 3 runs (217 atoms): 472 to 792 s each on 16 vCPUs (AMD EPYC).", "r²SCAN single point, at the higher cutoff and on the finer mesh, in our DFT code (217 atoms): 453 s on 32 vCPUs (AMD EPYC).", "relaxations in r²SCAN and then in HSE06, in our DFT code, 2 runs (65 atoms): 467 to 475 s each on 16 vCPUs (AMD EPYC).", "elastic bands in r²SCAN and then in HSE06, with their ends' relaxations, in our DFT code (65 atoms): 1,749 s on 16 vCPUs (AMD EPYC).", "elastic bands in r²SCAN and then in HSE06, with their ends' relaxations, in our DFT code, 2 runs (65 atoms): 1,044 to 1,535 s each on 32 vCPUs (AMD EPYC, Intel Xeon).", "HSE06 single point, in our DFT code (65 atoms): 312 s on 16 vCPUs (AMD EPYC)."]}